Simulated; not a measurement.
{"film": "amorphous In–Ga–Zn oxide (In:Ga:Zn = 3:1:1)", "defect": "one added H", "method": "Plane-wave PAW DFT in VASP 6.6.1, with the potentials In_d, Ga_d_GW, Zn, O and H, at 450 eV, in a periodic amorphous cell of about 72 metal atoms, made self-consistent at the one k-point (¼, ¼, ¼). Each run begins with a rough one in PBEsol, which in a charged cell gives a BRMIX warning, as it starts from neutral atoms. Every run is a single point at a structure that r²SCAN relaxed in our DFT code, in a cell that a learned potential had quenched. A defect's structure is a minimum from a search about one site. It needn't be the lowest there, nor its charge the stable one. The cell has one defect for about 100 O, and a uniform background cancels any charge. Its O are matched to the perfect film's by the least movement, which also names any vacant site, and a distance from the defect is from the nearest of that site and its H. r²SCAN and LAK are meta-GGAs, and HSE06 is a screened hybrid. A shift is a core electron's binding energy, as XPS sees it, less its element's mean in the perfect cell. An initial-state shift has no hole, and is that of the depth of r²SCAN's 1s level, for the metals too. A shift with the hole comes from the cost in total energy of taking an electron from one atom's O 1s, In 3d, Ga 2p or Zn 2p shell and out of the cell, while the valence electrons relax, without spin, and the atoms and the other core electrons are held. That cost less the 1s level's depth is set against its mean over eight O, or two atoms of that metal, drawn at random from the perfect cell, and the difference is added to the initial-state shift. A defect's cell is aligned with the perfect one on the levels of the half of the atoms that lie furthest from the defect. The atoms described are any hydroxyl's O, the nearest metal to any H on metal and, where electrons are trapped, the nearby metal or pair of metals whose spheres gain most s electrons in r²SCAN. Beside an H, those must also match the metals that hold the electrons in our DFT code. If that leaves no O or no metal, the most changed one is added, which is that within 4 Å whose 1s level the defect moves most, up or down. In, Ga and Zn count as bonded to O within 2.65, 2.35 and 2.5 Å, and to H within 2.45, 2.2 and 2.25, and H to O within 1.3.", "film's_making": "The film is modelled by 8 cubic, periodic and stoichiometric cells of 168 atoms, with no surface and no hydrogen of their own. A learned potential cooled each from a melt, at 10 K/ps from 1,900 to 700 K, at no pressure. r²SCAN relaxed the cells to zero pressure, though a cube keeps a shear stress of about 1 GPa, and aged them: it put a vacancy (neutral, and +2) or a proton at each O, or a hydride beside each metal atom, relaxed, undid that and relaxed again, and kept any form that was over 0.04 eV lower with no O–O or metal–metal bond. A wider search can still find lower ones. A sputtered or ALD film isn't made so, and its structure may differ.", "known_errors": "An initial-state shift can have the wrong sign beside a defect: in our first 450 or so defects, r²SCAN's hole added 0.4 to 1.0 eV at a hydroxyl, and took 0.3 to 1.0 eV from a metal with trapped electrons, 0.2 ± 0.1 from a hydride's metal and 0.1 ± 0.2 from an O beside a vacancy. Beside a charged defect that was alone, with no free carriers, the shifts would be roughly 0.2 eV higher for each positive charge and lower for each negative one, which can be 100% of them, and that isn't added. The few drawn atoms leave the zero of the shifts with a hole unsure by about 0.04 eV, or 8% of a shift of 0.5 eV. In five defects' cells, a cutoff of 600 eV or four k-points moved r²SCAN's shifts by at most 0.01 eV, or 2% of their mean size. Between gases, such shifts were within about 5% of those of PySCF with all electrons, though each metal had only two or three gases. No larger cell was tried, and no second code has repeated a film.", "lab_check": "Against hydroxyls' measured O 1s shifts in eight crystalline hydroxides and oxyhydroxides, r²SCAN's were 14% (0.16 eV) off on average, mostly too small, which passes our bar of 25%. LAK's and HSE06's were 12% off. In amorphous InGaZnO₄, ZnGa₂O₄ and ZnAl₂O₄, seven separations of O 1s from a metal's line, less the same in that metal's own oxide, were 92% (0.23 eV) off in r²SCAN, which misses that bar, though the sources themselves scatter by 0.1 to 0.3 eV. The shifts of metal–metal bonds in GaSe and InSe had the right sign and were 33% too small, but are too few for a test. No shift at a vacancy or a hydride was checked.", "series": "XPS shifts: added H atoms in amorphous In–Ga–Zn oxide (In:Ga:Zn = 3:1:1)", "cell": {"name": "cell 4, site 144", "atoms_with_no_defect": "In42 Ga14 Zn14 O98", "side_Å": 13.01, "film's_density_g/cm³": 6.27}, "charge": "−1", "hydrogen_is": "a hydroxyl", "atoms_within_4_Å_of_the_defect_or_described_below,_by_their_numbers_in_this_cell,_xyz_in_Å": "H 168: 0.00 0.00 0.00; O 144: 0.40 0.85 -0.39; O 155: -0.82 -0.99 0.91; In 23: -0.76 1.90 1.03; Zn 57: -0.14 0.44 -2.29; Zn 56: 2.15 1.17 0.87; In 9: 0.90 -1.76 1.87; In 21: -1.06 -2.52 -0.62; O 102: -0.29 -1.55 -2.35; O 151: -2.62 1.08 0.77; O 92: 0.87 1.84 2.30; O 126: 2.62 -0.57 1.52; O 103: -2.13 0.66 -2.30; O 143: 0.62 -3.24 0.42; In 6: -2.62 -0.74 2.07; O 94: 3.27 -1.00 -1.22; O 125: 3.12 1.97 -0.60; Zn 64: 3.01 0.61 -2.15; Ga 47: -3.42 1.13 -1.07; O 139: 1.43 1.07 -3.32; O 120: 0.26 -0.81 3.80; Zn 59: -2.99 0.73 4.28", "about_this_form": ["A wider search in r²SCAN has since found a lower form at this site and charge.", "In r²SCAN this form's highest filled level lies over the conduction edge or within 0.3 eV of it, so in a larger cell the band may take its electrons.", "Its H is bonded as at charge +1, and metals nearby trap the two further electrons. Except in Ga-rich films with no In, such forms nearly always lie over their site's form at +1 in HSE06, even with the Fermi level at the conduction edge."], "atoms": [{"line": "O 1s of atom 144", "is": "a hydroxyl's O", "neighbours_(and_how_many_O_each_metal_has)": "Zn at 2.01 Å (4 O), In at 2.12 Å (4 O), Zn at 2.18 Å (5 O); H at 1.013 Å", "from_the_defect_Å": 1.01, "in_the_perfect_film": "Zn at 1.96 Å (4 O), Zn at 2.06 Å (5 O), In at 2.08 Å (5 O), Zn at 2.14 Å (4 O)", "moved_from_there_Å": 0.65, "initial-state_shift_in_r²SCAN_eV": 1.02, "of_which_the_change_from_the_perfect_film_eV": 1.1, "shift_with_the_hole_eV": {"r²SCAN": 1.49, "LAK": 1.57, "HSE06": 1.51}}, {"line": "In 3d of atom 6", "is": "a metal with a share of the trapped electrons", "neighbours": "O at 2.15, 2.18, 2.24 and 2.26 Å; nearest metal Zn at 2.68 Å", "from_the_defect_Å": 3.42, "in_the_perfect_film": "O at 2.08, 2.10, 2.16, 2.20 and 2.25 Å; nearest metal In at 3.28 Å", "moved_from_there_Å": 0.72, "s_electrons_gained_in_r²SCAN": 0.14, "initial-state_shift_in_r²SCAN_eV": 0.24, "of_which_the_change_from_the_perfect_film_eV": -0.13, "shift_with_the_hole_eV": {"r²SCAN": -0.45, "LAK": -0.48, "HSE06": -0.56}}, {"line": "Zn 2p of atom 59", "is": "a metal with a share of the trapped electrons", "neighbours": "O at 2.07, 2.18, 2.26 and 2.38 Å; nearest metal In at 2.68 Å", "from_the_defect_Å": 5.28, "in_the_perfect_film": "O at 1.99, 2.02, 2.07 and 2.08 Å; nearest metal In at 2.97 Å", "moved_from_there_Å": 0.29, "s_electrons_gained_in_r²SCAN": 0.08, "initial-state_shift_in_r²SCAN_eV": 0.87, "of_which_the_change_from_the_perfect_film_eV": 0.41, "shift_with_the_hole_eV": {"r²SCAN": 0.09, "LAK": 0.07, "HSE06": 0.0}}], "other_atoms_within_4_Å": {"columns": "the atom (and its neighbours), its distance from the defect in Å, its initial-state shift in r²SCAN, and the change in that from the perfect film, in eV", "rows": ["O 155 (In3, was In4) 1.58 0.01 -0.35", "In 23 (4 O, was 5 O) 2.29 0.73 0.30", "Zn 57 (4 O) 2.34 0.34 0.23", "Zn 56 (5 O) 2.59 0.10 0.05", "In 9 (5 O) 2.72 -0.01 -0.18", "In 21 (6 O) 2.81 -0.45 -0.21", "O 102 (In3Zn) 2.83 -0.23 -0.21", "O 151 (In3Ga, was In3Zn) 2.94 0.39 -0.11", "O 92 (In2Zn2) 3.07 0.24 0.44", "O 126 (In2GaZn) 3.08 0.19 -0.21", "O 103 (InGaZn) 3.21 0.09 -0.14", "O 143 (In3) 3.32 -0.58 -0.16", "O 94 (Ga2Zn) 3.63 -0.76 -0.54", "O 125 (InZn3) 3.74 0.09 0.27", "Zn 64 (4 O) 3.75 -0.08 -0.05", "Ga 47 (5 O, was 4 O) 3.76 0.01 -0.12", "O 139 (Zn4) 3.77 0.69 0.32", "O 120 (In3Ga) 3.89 0.11 -0.08"]}, "initial-state_shifts_in_r²SCAN_of_the_cell's_97_O_other_than_a_hydroxyl's": {"mean_change_from_the_perfect_film_of_the_11_within_4_Å_eV": -0.07, "greatest_eV": {"here": 0.69, "at_the_same_sites_in_the_perfect_film": 0.81}, "number_over_+0.8_eV": {"here": 0, "at_the_same_sites_in_the_perfect_film": 1}}, "rough_addition_to_the_shifts_beside_the_defect_if_it_were_alone,_with_no_background_or_free_carriers,_as_a_point_charge_in_the_film's_calculated_static_permittivity_eV": -0.19, "mean_seconds_for_one_hole_on_16_vCPUs,_with_the_last_two_starting_from_r²SCAN's_orbitals": {"the start in PBEsol": 237, "r²SCAN": 374, "LAK": 510, "HSE06": 2408}, "run_times": ["r²SCAN ground state, with core levels and field gradients, in VASP, 2 runs (168 to 169 atoms): 499 to 842 s each on 16 vCPUs (AMD EPYC, Intel Xeon).", "single points with a core hole in r²SCAN, then LAK, then HSE06, in VASP, 3 runs (169 atoms): 2,577 to 5,353 s each on 16 vCPUs (AMD EPYC, Intel Xeon).", "LAK ground state, with core levels and field gradients, in VASP (169 atoms): 768 s on 16 vCPUs (Intel Xeon).", "HSE06 ground state, with core levels and field gradients, in VASP (169 atoms): 2,565 s on 16 vCPUs (Intel Xeon)."]}